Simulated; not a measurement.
{"title": "On amorphous ZrF₄, one Zr atom takes 4 Br in exchange for the surface's halide", "sort": "ligand exchange", "process": "A model of a step in thermal atomic layer etching. Materials and reagents are varied systematically, so this pair needn't be a known or workable etch.", "surface": "amorphous ZrF₄. The reacting atom is one of the top Zr atoms, chosen for its low coordination. It starts with 6 F as neighbours, of which 1 F is terminal.", "notation": "Each energy is that of its equation's right side less the left, so it's negative where energy is released. What isn't in square brackets is a gas.", "series": [{"series": "On fluorides and fluorinated surfaces, a metal atom takes 4 Br in exchange for the surface's halide", "what_changes": "the surface", "here": "amorphous ZrF₄"}, {"series": "On surfaces of ZrF₄, a metal atom takes 4 Br in exchange for the surface's halide", "what_changes": "the face or the site", "here": "amorphous ZrF₄"}, {"series": "On amorphous ZrF₄, one Zr atom takes 4 of an anionic ligand in exchange for the surface's halide", "what_changes": "the ligand", "here": "Br"}, {"series": "On amorphous ZrF₄, one Zr atom takes one Br after another", "what_changes": "their number", "here": 4}, {"series": "On fluorides and fluorinated surfaces, a metal atom takes as many Br as its valence", "what_changes": "the surface", "here": "amorphous ZrF₄"}], "method": {"slab": "The slab is the lowest of 16 melts that were quenched within about 25 ps by the learned potential PET-MAD with D3(BJ). Both its sides were relaxed in r²SCAN+rVV10 before its lowest atoms were held. For this record DFT relaxed all but the 29 held atoms of the slab's 105 (Zr₂₁F₈₄), in a periodic cell of 11.80 by 11.80 Å at 90° (1.39 nm²) that is 32.5 Å high.", "dft": "Plane-wave PAW DFT in our DFT code, with a cutoff of 570 eV (around which the plane waves fade out), the Γ point alone, Gaussian smearing of 0.02 eV and a dipole correction. Each gas is one molecule in a box, at the same cutoff. Structures were converged on r²SCAN+rVV10's own forces, to 0.03 eV/Å unless a doubt says otherwise, by our optimiser, in which a learned potential only chooses the next point. Each energy is then a single point with a search for lower electronic states, magnetic ones included. The values in HSE06-D3(BJ), rev-vdW-DF2, RPBE and ωB97M-V are such single points on r²SCAN+rVV10's structures, and not those methods' own minima or saddles. RPBE has no dispersion term, so can put a state that dispersion binds, as it does a large adsorbed molecule, far too high.", "search": "Each changed surface was searched with the potential PET-MAD-S 1.6, learned from r²SCAN without spin, with D3(BJ) added, in 432 to 576 relaxations from random starts, short hot dynamics, ligands placed anew and hops of anions. Only forms in which every ligand is whole and bonded to the reacting atom, and no other metal atom has moved by over 1.6 Å, were counted. Those counts include a deeper search, from new starts and with more moves of anions, for the surface with 3 Br on its Zr atom and 3 F fewer, the surface with 4 Br on its Zr atom and 4 F fewer and the surface without its Zr atom and 4 F. More starts were then made from these states' forms and their relatives' (with other ligands, or more or fewer, on this slab or a like one), and most were first relaxed and ranked with a second learned potential. Such a start led DFT to the given form of [the surface with 3 Br on its Zr atom and 3 F fewer] and [the surface with 4 Br on its Zr atom and 4 F fewer]. This record's counts and times leave out that ranking, and the starts that weren't kept. Molecules' shapes and spins were searched with the learned potential OrbMol-v2. DFT relaxed the lowest one or few of each, and its own lowest is given. A lower form may exist."}, "known_errors": ["This sort missed our check against the temperatures at which chlorosilanes and TiCl₄ begin to etch fluoride powders, which tests only an order. Over 17 cases, the energy of an atom's whole removal from one flat face in r²SCAN+rVV10 put 28 of 38 like pairs (74%) in the measured order, where the mark was 75% and chance gives 50%. Those cases rest on seven slabs, and no other ligand or sort of surface was tested.", "Those repeats were made without any deeper search. On halides, slabs with 1.5 to 2.1 times the atoms changed 12 cases' energies by 0.076 eV on average (2.1% of their mean size), and by at most 0.22. VASP, on the same structures and where it found the same total moments, changed 26 cases' energies by 0.035 eV on average (1.3% of their mean size), and by at most 0.18. A finer k-mesh changed 24 cases' energies by 0.007 eV on average (0.2% of their mean size), and by at most 0.08.", "With two or more ligands on the atom, one search alone can miss a far lower form. ", "Molecules and crystals passed our check of the changes between like cases, against measured or tabulated enthalpies, which include the vibrations that these energies lack. r²SCAN+rVV10's mean errors, with their shares of the enthalpies' mean size, were 0.17 eV (5%) for 19 sublimations of halides, 0.10 eV (9%) for 13 gaseous dimers and adducts, 0.31 eV (33%) for 9 gas reactions that each exchange two to four F for Cl (half of it from InF₃ alone) and 0.33 eV (35%) for 4 reactions that form gaseous acetylacetonates. In the first two groups its values mostly lie above the enthalpies. On r²SCAN+rVV10's structures the four shares were 4, 8, 50 and 52% in HSE06-D3(BJ); 11, 10, 39 and 46% in rev-vdW-DF2; 43, 42, 41 and 53% in RPBE; 4, 5, 35 and 24% in ωB97M-V.", "Energies are electronic ones, extrapolated to no smearing, with no zero-point, thermal or entropy terms and no spin–orbit coupling. They hold for this slab and coverage, and the slab's size wasn't varied for this case.", "These are differences between minima. No barrier was calculated, nor any decomposition of the ligands, and each gas is the one written molecule, though some would condense or form larger ones."], "doubts": ["An amorphous surface has many unlike sites, and this is one site of one small model."], "values": [{"quantity": "energy to take up the last ligand from its acid", "definition": "[the surface with 3 Br on its Zr atom and 3 F fewer] + HBr → [the surface with 4 Br on its Zr atom and 4 F fewer] + HF", "eV": {"r²SCAN+rVV10": 0.68, "HSE06-D3(BJ)": 0.53, "rev-vdW-DF2": 0.67, "RPBE": 0.85, "ωB97M-V": 0.7}, "agreement": "The 4 methods with dispersion agree on the sign, and span 0.17 eV, or 25% of r²SCAN+rVV10's value. RPBE, without dispersion, has the same sign as r²SCAN+rVV10."}, {"quantity": "energy for the atom to leave with its ligands", "definition": "[the surface with 4 Br on its Zr atom and 4 F fewer] → [the surface without its Zr atom and 4 F] + ZrBr₄", "eV": {"r²SCAN+rVV10": 1.49, "HSE06-D3(BJ)": 1.6, "rev-vdW-DF2": 1.13, "ωB97M-V": 1.49}}, {"quantity": "energy for the atom to leave as its plain halide", "definition": "[the starting surface] → [the surface without its Zr atom and 4 F] + ZrF₄", "eV": {"r²SCAN+rVV10": 2.97, "HSE06-D3(BJ)": 2.73, "rev-vdW-DF2": 2.39, "ωB97M-V": 2.97}}, {"quantity": "energy of the whole removal from this site", "definition": "[the starting surface] + 4 HBr → [the surface without its Zr atom and 4 F] + ZrBr₄ + 4 HF", "eV": {"r²SCAN+rVV10": 3.67, "HSE06-D3(BJ)": 3.14, "rev-vdW-DF2": 3.24, "ωB97M-V": 3.82}}, {"quantity": "energy to take up the last ligand from another reagent", "definition": "[the surface with 3 Br on its Zr atom and 3 F fewer] + SiBr₄ → [the surface with 4 Br on its Zr atom and 4 F fewer] + SiFBr₃", "eV": {"r²SCAN+rVV10": 0.13, "HSE06-D3(BJ)": 0.13, "rev-vdW-DF2": 0.19, "RPBE": 0.39, "ωB97M-V": 0.17}, "agreement": "The 4 methods with dispersion agree on the sign, and span 0.06 eV, or 46% of r²SCAN+rVV10's value. RPBE, without dispersion, has the same sign as r²SCAN+rVV10."}, {"quantity": "energy of the whole removal from this site by that reagent", "definition": "[the starting surface] + 4 SiBr₄ → [the surface without its Zr atom and 4 F] + ZrBr₄ + 4 SiFBr₃", "eV": {"r²SCAN+rVV10": 1.47, "HSE06-D3(BJ)": 1.52, "rev-vdW-DF2": 1.32, "ωB97M-V": 1.68}}], "notes": ["In the search for the surface with 3 Br on its Zr atom and 3 F fewer, the learned potential met a form 0.33 eV below the given one, in which a ligand was no longer bonded to the reacting atom, and which DFT didn't calculate. That form was passed over, so the state may be metastable.", "With 3 Br, the Zr atom has moved 2.6 Å from its site.", "In the search for the surface with 4 Br on its Zr atom and 4 F fewer, the learned potential met a form 0.85 eV below the given one, in which a ligand broke up or bonded to another atom than a metal's, and which DFT didn't calculate. That form was passed over, so the state may be metastable.", "With 4 Br, the Zr atom has moved 3.1 Å from its site, and is already partly removed."], "states": {"about": "All of these are r²SCAN+rVV10's, unless a key names another method. An atom's number is its place in the cell, and a bonded neighbour is any atom within about 1.3 times the sum of the covalent radii. A slab's gap and edges are those of the whole thin slab at its k-points, surface states and underside included, so they aren't the material's own. Where a molecule has no bound empty level, its LUMO is a state of its box. The dipole is the whole cell's, and is positive where its positive end is on top. Numbers differ from state to state. Positions are those of the reacting atom, its ligands and their bonded neighbours, or of the atoms around a vacancy, with the vacuum along +z.", "each": [{"state": "the starting surface", "formula": "Zr₂₁F₈₄", "bonded_neighbours_Å": {"Zr91": "F26 1.87, F61 2.02, F31 2.03, F56 2.04, F35 2.05, F71 2.12"}, "bonds_that_tie_it_to_the_surface_Å": {"Zr91": [2.02, 2.03, 2.04, 2.05, 2.12]}, "bader_charges_e": {"Zr91": 2.89}, "gap_eV": {"r²SCAN+rVV10": 5.57, "HSE06-D3(BJ)": 7.06}, "band_edges_from_the_vacuum_eV": {"r²SCAN+rVV10": {"highest_filled": -10.66, "lowest_empty": -5.09}, "HSE06-D3(BJ)": {"highest_filled": -11.84, "lowest_empty": -4.78}}, "dipole_e_Å": -0.31, "positions_Å": "F26 0.28 5.49 17.56; F31 -1.58 5.10 15.17; F35 2.39 5.20 15.39; F56 0.40 7.38 15.39; F61 0.55 3.36 15.47; F71 0.56 5.50 13.59; Zr91 0.37 5.36 15.69"}, {"state": "the surface with 3 Br on its Zr atom and 3 F fewer", "formula": "Zr₂₁Br₃F₈₁", "other_starts_relaxed_by_dft_lie_higher_by_eV": [0.25, 0.27, 0.28, 0.29], "bonded_neighbours_Å": {"Zr88": "F55 2.04, F34 2.11, F41 2.21, Br104 2.47, Br105 2.47, Br103 2.78"}, "bonds_that_tie_it_to_the_surface_Å": {"Zr88": [2.04, 2.11, 2.21]}, "ligands'_bonds_to_metal_atoms_Å": ["Br: Br103–Zr88 2.78, Br103–Zr92 2.68", "Br: Br104–Zr88 2.47", "Br: Br105–Zr88 2.47"], "rise_from_its_starting_place_Å": 0.73, "bader_charges_e": {"Zr88": 2.5, "Br103": -0.57, "Br104": -0.5, "Br105": -0.52, "sum over the ligands": -1.59}, "gap_eV": {"r²SCAN+rVV10": 3.44, "HSE06-D3(BJ)": 4.28}, "dipole_e_Å": -0.1}, {"state": "the surface with 4 Br on its Zr atom and 4 F fewer", "formula": "Zr₂₁Br₄F₈₀", "other_starts_relaxed_by_dft_lie_higher_by_eV": [0.29, 0.29, 0.29, 0.29], "bonded_neighbours_Å": {"Zr87": "F34 2.14, F41 2.21, Br104 2.47, Br103 2.47, Br105 2.62, Br102 2.72"}, "bonds_that_tie_it_to_the_surface_Å": {"Zr87": [2.14, 2.21]}, "ligands'_bonds_to_metal_atoms_Å": ["Br: Br102–Zr87 2.72, Br102–Zr91 2.70", "Br: Br103–Zr87 2.47", "Br: Br104–Zr87 2.47", "Br: Br105–Zr82 2.80, Br105–Zr87 2.62"], "rise_from_its_starting_place_Å": 1.11, "bader_charges_e": {"Zr87": 2.39, "Br102": -0.56, "Br103": -0.5, "Br104": -0.51, "Br105": -0.56, "sum over the ligands": -2.14}, "gap_eV": {"r²SCAN+rVV10": 3.41, "HSE06-D3(BJ)": 4.26}, "band_edges_from_the_vacuum_eV": {"r²SCAN+rVV10": {"highest_filled": -8.12, "lowest_empty": -4.71}, "HSE06-D3(BJ)": {"highest_filled": -8.63, "lowest_empty": -4.37}}, "dipole_e_Å": -0.08, "positions_Å": "F34 3.10 5.39 14.99; F41 4.10 7.73 15.25; Zr82 0.34 9.52 14.37; Zr87 3.07 6.53 16.80; Zr91 4.75 4.30 14.38; Br102 5.41 5.12 16.87; Br103 2.02 4.81 18.24; Br104 3.73 8.31 18.38; Br105 0.69 7.27 16.01"}, {"state": "HBr", "formula": "HBr", "bonded_neighbours_Å": {"H1": "Br2 1.42"}, "bader_charges_e": {"H1": 0.13, "Br2": -0.13}}, {"state": "HF", "formula": "HF", "bonded_neighbours_Å": {"H1": "F2 0.92"}, "bader_charges_e": {"H1": 0.72, "F2": -0.72}}, {"state": "the surface without its Zr atom and 4 F", "formula": "Zr₂₀F₈₀", "other_starts_relaxed_by_dft_lie_higher_by_eV": [0.04, 0.15, 0.18, 0.2], "bonded_neighbours_Å": {"F26": "Zr81 1.88", "F67": "Zr86 2.07, Zr82 2.27", "Zr81": "F26 1.88, F5 2.03, F22 2.06, F23 2.13, F55 2.13, F24 2.14, F15 2.39", "Zr82": "8 F at 1.87 to 2.27", "Zr86": "8 F at 2.04 to 2.71", "F34": "Zr90 1.88", "Zr100": "F20 1.88, F30 1.91, F47 2.07, F39 2.08, F45 2.10, F68 2.21"}, "gap_eV": {"r²SCAN+rVV10": 5.75, "HSE06-D3(BJ)": 7.24}, "dipole_e_Å": -0.05, "positions_Å": "F26 10.08 4.78 15.34; F34 16.35 15.96 15.55; F67 12.20 6.80 13.77; Zr81 9.21 3.91 13.92; Zr82 11.97 9.03 14.14; Zr86 11.76 6.28 11.81; Zr91 7.92 8.02 14.15; Zr100 13.15 12.91 14.83"}, {"state": "ZrBr₄", "formula": "ZrBr₄", "bonded_neighbours_Å": {"Zr1": "Br4 2.47, Br3 2.47, Br2 2.47, Br5 2.47"}, "bader_charges_e": {"Zr1": 2.18, "Br2": -0.55, "Br3": -0.55, "Br4": -0.55, "Br5": -0.55}, "homo_lumo_gap_eV": {"r²SCAN+rVV10": 4.49, "HSE06-D3(BJ)": 5.26}, "positions_Å": "Zr1 8.51 8.47 7.66; Br2 8.68 9.46 9.92; Br3 9.40 6.17 7.70; Br4 9.83 9.84 6.08; Br5 6.15 8.44 6.95"}, {"state": "ZrF₄", "formula": "ZrF₄", "bonded_neighbours_Å": {"Zr1": "F5 1.90, F3 1.90, F2 1.90, F4 1.90"}, "bader_charges_e": {"Zr1": 2.75, "F5": -0.69}}, {"state": "SiBr₄", "formula": "SiBr₄", "bonded_neighbours_Å": {"Si1": "Br4 2.19, Br3 2.19, Br5 2.19, Br2 2.19"}, "bader_charges_e": {"Si1": 2.72, "Br5": -0.68}}, {"state": "SiFBr₃", "formula": "SiBr₃F", "bonded_neighbours_Å": {"Si1": "F2 1.58, Br3 2.18, Br4 2.18, Br5 2.18"}, "bader_charges_e": {"Si1": 2.94, "F2": -0.86, "Br5": -0.69}}]}, "run_times": ["r²SCAN+rVV10 relaxation in our DFT code, with the learned potential PET-MAD choosing the steps, 21 runs (100 to 105 atoms): 66 to 453 s each on 16 vCPUs (AMD EPYC, AMD EPYC 9755, Intel Xeon).", "r²SCAN+rVV10 single point in our DFT code, with a search for lower electronic states, 21 runs (100 to 105 atoms): 83 to 688 s each on 16 vCPUs (AMD EPYC, AMD EPYC 9755, Intel Xeon).", "search for low forms with the learned potential PET-MAD and D3(BJ), 12 runs (100 to 105 atoms): 854 to 4,433 s each on 16 vCPUs (AMD EPYC, Intel Xeon).", "rev-vdW-DF2 single point in our DFT code, with a search for lower electronic states, 5 runs (100 to 105 atoms): 84 to 153 s each on 16 vCPUs (AMD EPYC, AMD EPYC 9755, Intel Xeon).", "RPBE single point in our DFT code, with a search for lower electronic states, 5 runs (100 to 105 atoms): 38 to 93 s each on 16 vCPUs (AMD EPYC, AMD EPYC 9755, Intel Xeon).", "HSE06-D3(BJ) single point in our DFT code, with a search for lower electronic states, 5 runs (100 to 105 atoms): 17 to 18 s each on one H100.", "ωB97M-V single point in our DFT code, with a search for lower electronic states, 5 runs (100 to 105 atoms): 43 to 83 s each on one H100.", "search for a molecule's low forms with the learned potential OrbMol-v2, 6 runs (2 to 5 atoms): 9 to 16 s each on 8 vCPUs (AMD EPYC, Intel Xeon).", "r²SCAN+rVV10 relaxation of a molecule in our DFT code, with the learned potential OrbMol-v2 choosing the steps, 6 runs (2 to 5 atoms): 12 to 23 s each on 16 vCPUs (AMD EPYC, Intel Xeon).", "r²SCAN+rVV10 single point of a molecule in our DFT code, with a search for lower electronic states, 6 runs (2 to 5 atoms): 32 to 78 s each on 8 vCPUs (AMD EPYC, Intel Xeon).", "rev-vdW-DF2 single point of a molecule in our DFT code, with a search for lower electronic states, 6 runs (2 to 5 atoms): 18 to 37 s each on 8 vCPUs (AMD EPYC, Intel Xeon).", "RPBE single point of a molecule in our DFT code, with a search for lower electronic states, 6 runs (2 to 5 atoms): 9 to 19 s each on 8 vCPUs (AMD EPYC, Intel Xeon).", "HSE06-D3(BJ) single point of a molecule in our DFT code, with a search for lower electronic states, 2 runs (2 atoms): 19 to 21 s each on 8 vCPUs (AMD EPYC).", "ωB97M-V single point of a molecule in our DFT code, with a search for lower electronic states, 2 runs (2 atoms): 59 to 66 s each on 8 vCPUs (AMD EPYC).", "HSE06-D3(BJ) single point of a molecule in our DFT code, with a search for lower electronic states (5 atoms): 24 s on 16 vCPUs (AMD EPYC).", "ωB97M-V single point of a molecule in our DFT code, with a search for lower electronic states (5 atoms): 110 s on 16 vCPUs (Intel Xeon).", "HSE06-D3(BJ) single point of a molecule in our DFT code, with a search for lower electronic states, 3 runs (5 atoms): 11 to 12 s each on one H200.", "ωB97M-V single point of a molecule in our DFT code, with a search for lower electronic states, 2 runs (5 atoms): 14 to 17 s each on one H200.", "ωB97M-V single point of a molecule in our DFT code, with a search for lower electronic states (5 atoms): 17 s on one H100."]}